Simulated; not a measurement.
{"formula": "Ti4Ga2CN", "space_group": "P-3m1", "property": "Bader charges", "method": {"name": "r²SCAN, with Bader's analysis of the density", "program": "our DFT code", "known_error": "In our tests on over 100 crystals, our DFT code's and VASP's mean charges of an element differed by 0.01 e in the median, and by about 0.3 e at most, in perchlorates, where our DFT code's match a calculation with all the electrons."}, "notes": ["A Bader charge is not an oxidation state: in a salt it's usually smaller, and in an alloy it also counts how the atoms share the space.", "Our own script averages the atoms' charges, and gives any maximum of the density on a bond between two like atoms of a non-metal or metalloid to those atoms.", "Electrons between the atoms, as in an electride, count as an atom's unless the density has a maximum there."], "values": {"mean_charges_e": {"Ti": 1.49, "Ga": -0.98, "C": -2.06, "N": -1.92}, "mean_basin_volumes_Å3": {"Ti": 9.7, "Ga": 21.5, "C": 12.8, "N": 11.6}}, "structure": {"cell": {"a": 3.043, "c": 13.229}, "sites": [["Ti", "2d", "1/3", "2/3", 0.0868], ["Ti", "2d", "1/3", "2/3", 0.4151], ["Ga", "2d", "1/3", "2/3", 0.7482], ["C", "1a", 0, 0, 0], ["N", "1b", 0, 0, 0.5]], "relaxed_in": "r²SCAN", "starting_structure": "a calculated one, made by putting other elements into a structure from the Materials Project or the Crystallography Open Database and relaxing it with the learned potential PET-OMat"}, "ground_state": {"method": "r²SCAN", "program": "our DFT code", "energy_above_hull_meV_per_atom": 1, "magnetic_order": "none"}, "run_times": {"this_property": ["Our DFT code, r²SCAN single point with Bader charges (8 atoms, 972 k-points): 19 s on 4 vCPUs (AMD EPYC)."]}}